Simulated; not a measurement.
{"formula": "HfTi2Ni2Pd2As4", "space_group": "Pm", "property": "relaxed structure and formation energy", "method": {"name": "r²SCAN", "program": "our DFT code", "known_error": "On compounds other than oxides and halides in our tests, it missed measured formation enthalpies by 0.06 eV per atom and volumes by 1.6% on average. Its competing phases and elements may have used any of our builds. Put on one zero, their energies agreed within 0.13 meV per atom in nine of ten, but about one magnetic run in fifty ended in another state."}, "notes": ["A learned potential took the relaxation's first steps, and DFT finished it. No distortion of lower symmetry was looked for, except any that an order of spins or orbitals brings, so the crystal may be unstable against one.", "The values with spin–orbit coupling rest on a further run, with no atom moved. All the others leave it out.", "The hull is built from a list of measured and predicted phases of these elements, in the same method. Most of those were relaxed by a learned potential and then loosely by DFT, which in a few left the potential's cell as it was.", "In our tests the cohesive energies of 22 transition metals missed by 0.4 eV per atom on average, and a compound carries its elements' errors in proportion.", "The states at the Fermi level are averaged over about 0.1 eV.", "A label such as Ti1 counts that element's sites, in the structure's order.", "The formation energy is relative to hcp Hf, ω-Ti (lower in r²SCAN than its usual form), ferromagnetic fcc Ni, fcc Pd (ferromagnetic in r²SCAN, unlike the real metal; the moments lower that metal by about 10 meV per Pd atom) and black As (not its usual form).", "Our list of phases has no other structure of this formula, so none was compared."], "values": {"formation_energy_eV_per_atom": -0.768, "energy_above_hull_meV_per_atom": 24, "cohesive_energy_eV_per_atom": 4.83, "band_gap_eV": 0.0, "states_at_fermi_level_per_eV_per_atom": 0.18, "unenhanced_sommerfeld_coefficient_mJ_per_K2_per_mol_of_atoms": 0.43, "density_g_per_cm3": 8.47, "volume_Å3_per_atom": 16.1, "magnetic_order": "none", "formation_energy_with_spin_orbit_eV_per_atom": -0.766, "band_gap_with_spin_orbit_eV": 0.0, "states_at_fermi_level_with_spin_orbit_per_eV_per_atom": 0.18, "dimensions_of_bonding": 3, "is_polar": true, "nearest_neighbours_Å": {"Ni–As": 2.32, "Pd–As": 2.43, "Hf–As": 2.58, "Ti–As": 2.59}, "neighbours": {"Hf": "5 As (1 at 2.58, 2 at 2.69 and 2 at 2.79 Å), 3 Pd (1 at 2.90 and 2 at 2.94 Å), 3 Ni (2 at 3.08 and 1 at 3.14 Å), 2 Ti at 3.32 and 3.43 Å and 2 Hf at 3.77 Å", "Ti1": "5 As (2 at 2.61, 1 at 2.71 and 2 at 2.80 Å), 3 Ni (1 at 2.70 and 2 at 2.82 Å), 3 Pd (2 at 2.86 and 1 at 3.20 Å), 2 Hf at 3.32 and 3.43 Å and 2 Ti at 3.40 Å [1 more As at 3.59 Å]", "Ti2": "5 As (2 at 2.59, 1 at 2.69 and 2 at 2.74 Å), 3 Ni (1 at 2.72 and 2 at 2.80 Å), 3 Pd (2 at 2.98 and 1 at 3.06 Å) and 2 Ti at 3.40 Å [1 more As at 3.42 Å]", "Ni1": "4 As (2 at 2.32, 1 at 2.35 and 1 at 2.41 Å), 2 Ni at 2.58 Å, 3 Ti (1 at 2.70 and 2 at 2.80 Å) and 1 Hf at 3.14 Å [NiAs₄ tetrahedron, angles 99 to 116°]", "Ni2": "4 As (1 at 2.36, 1 at 2.39 and 2 at 2.40 Å), 2 Ni at 2.58 Å, 3 Ti (1 at 2.72 and 2 at 2.82 Å) and 2 Hf at 3.08 Å [NiAs₄ tetrahedron, angles 102 to 113°]", "Pd1": "4 As (1 at 2.43, 2 at 2.52 and 1 at 2.67 Å), 2 Pd at 2.84 Å, 1 Hf at 2.90 Å and 3 Ti (2 at 2.98 and 1 at 3.20 Å) [PdAs₄ tetrahedron, angles 95 to 117°]", "Pd2": "4 As (2 at 2.49, 1 at 2.56 and 1 at 2.82 Å), 2 Pd at 2.84 Å, 3 Ti (2 at 2.86 and 1 at 3.06 Å) and 2 Hf at 2.94 Å [PdAs₄ tetrahedron, uneven bonds, angles 93 to 121°]", "As1": "1 Ni at 2.35 Å, 3 Pd (2 at 2.49 and 1 at 2.67 Å) and 3 Ti (2 at 2.59 and 1 at 2.71 Å)", "As2": "3 Ni (2 at 2.40 and 1 at 2.41 Å), 1 Pd at 2.43 Å, 1 Hf at 2.58 Å and 2 Ti at 2.74 Å", "As3": "3 Ni (2 at 2.32 and 1 at 2.39 Å), 1 Pd at 2.56 Å, 2 Hf at 2.69 Å and 2 Ti at 2.80 Å", "As4": "1 Ni at 2.36 Å, 3 Pd (2 at 2.52 and 1 at 2.82 Å), 3 Ti (2 at 2.61 and 1 at 2.69 Å) and 2 Hf at 2.79 Å"}, "lowest_mixture_of_other_formulas": [{"formula": "Ti3Ni4As4", "space_group": "Pm", "share_of_atoms": 0.5, "formation_energy_eV_per_atom": -0.76, "structure_is_from": "OQMD"}, {"formula": "Hf3Pd4As4", "space_group": "Pm", "share_of_atoms": 0.283, "formation_energy_eV_per_atom": -0.847, "structure_is_from": "OQMD"}, {"formula": "HfPd5As", "space_group": "P4/mmm", "share_of_atoms": 0.097, "formation_energy_eV_per_atom": -0.684, "structure_is_from": "Alexandria"}, {"formula": "TiAs", "space_group": "P6_3/mmc", "share_of_atoms": 0.091, "formation_energy_eV_per_atom": -1.06, "structure_is_from": "the Materials Project"}, {"formula": "PdAs2", "space_group": "Pa-3", "share_of_atoms": 0.03, "formation_energy_eV_per_atom": -0.345, "structure_is_from": "the Materials Project"}], "energy_above_that_mixture_meV_per_atom": 24}, "structure": {"cell": {"a": 6.469, "b": 3.768, "c": 7.268, "beta": 90.56}, "sites": [["Hf", "1a", 0, 0, 0], ["Ti", "1a", 0.4895, 0, 0.8678], ["Ti", "1b", 0.5609, 0.5, 0.4847], ["Ni", "1a", 0.4111, 0, 0.232], ["Ni", "1b", 0.6507, 0.5, 0.1201], ["Pd", "1a", 0.8898, 0, 0.613], ["Pd", "1b", 0.1878, 0.5, 0.7398], ["As", "1a", 0.2931, 0, 0.5361], ["As", "1a", 0.7779, 0, 0.2923], ["As", "1b", 0.2825, 0.5, 0.0826], ["As", "1b", 0.761, 0.5, 0.8117]], "relaxed_in": "r²SCAN", "before_relaxation": {"source": "a calculated one from the Open Quantum Materials Database", "space_group": "Pm", "cell": {"a": 6.443, "b": 3.798, "c": 7.343, "beta": 90.39}, "sites": [["Hf", "1a", 0, 0, 0], ["Ti", "1a", 0.4889, 0, 0.8665], ["Ti", "1b", 0.5586, 0.5, 0.4877], ["Ni", "1a", 0.4099, 0, 0.2347], ["Ni", "1b", 0.6568, 0.5, 0.1227], ["Pd", "1a", 0.8839, 0, 0.6141], ["Pd", "1b", 0.1851, 0.5, 0.7403], ["As", "1a", 0.2878, 0, 0.537], ["As", "1a", 0.7809, 0, 0.2946], ["As", "1b", 0.2847, 0.5, 0.082], ["As", "1b", 0.7609, 0.5, 0.8129]]}}, "repeats": [{"of": "relaxation and ground state", "report": ["VASP relaxed HfTi₂Ni₂Pd₂As₄ again in r²SCAN, from our DFT code's structure but with its own starting spins, with VASP's own PAW files and energies of the elements. Our DFT code's values are in brackets.", "It has space group Pm, with a = 6.465 Å (6.469 Å), b = 3.769 Å (3.768 Å), c = 7.265 Å (7.268 Å), β = 90.53° (90.56°), and no atom shifted by more than 0.004 Å within the cell.", "Formation energy: −0.776 eV per atom (−0.768).", "Volume: 16.09 Å³ per atom (16.10).", "Gap: 0.00 eV (0.00)."], "run_times": {"this_calculation": ["The learned potential PET-OMat, finite-difference Hessian to precondition DFT's relaxation (11 atoms): 7 s on 4 vCPUs (Intel Xeon)."]}}], "notes_on_the_results": {"notes": ["Through its 5 As, Hf shares edges with 2 Hf, 2 Ti, 3 Ni and 3 Pd, and corners with 8 Ti, 5 Ni and 3 Pd. Through its 5 As, Ti1 shares edges with 2 Hf, 4 Ti, 3 Ni and 3 Pd, and corners with 4 Hf, 3 Ni and 5 Pd. Through its 5 As, Ti2 shares edges with 4 Ti, 3 Ni and 3 Pd, and corners with 4 Hf, 3 Ni and 5 Pd. Through its 4 As, Ni1 shares edges with 1 Hf, 3 Ti and 2 Ni, and corners with 3 Hf, 3 Ti, 2 Ni (Ni–As–Ni 108°) and 6 Pd. Through its 4 As, Ni2 shares edges with 2 Hf, 3 Ti and 2 Ni, and corners with 2 Hf, 3 Ti, 2 Ni (Ni–As–Ni 103°) and 6 Pd. Through its 4 As, Pd1 shares edges with 1 Hf, 3 Ti and 2 Pd, and corners with 3 Hf, 5 Ti, 6 Ni and 2 Pd (Pd–As–Pd 97°). Through its 4 As, Pd2 shares edges with 2 Hf, 3 Ti and 2 Pd, and corners with 5 Ti, 6 Ni and 2 Pd (Pd–As–Pd 98°).", "No lower state came from starting with parallel or opposed spins.", "It has no gap, as the valence and conduction bands overlap, by at least 0.22 eV.", "With spin–orbit coupling it has no gap, as the valence and conduction bands overlap by at least 0.21 eV. Without it there is none, as they overlap by at least 0.22 eV. The two overlaps come from different k-points, so a change in them needn't all be the coupling's."]}, "run_times": {"relaxation_and_ground_state": ["The learned potential PET-OMat, first guess at the structure, which DFT may not use (11 atoms): 7 s on 4 vCPUs (Intel Xeon).", "Our DFT code, r²SCAN single point, 4 runs (11 atoms): from 24 s (192 k-points, light settings) to 28 s (48 k-points, spin-polarised) on 4 vCPUs (Intel Xeon), summing to 1.7 min.", "Our DFT code, r²SCAN single point, 8 runs: from 17 s (11 atoms, 192 k-points, spin-polarised, light settings) to 86 s (22 atoms, 96 k-points, spin-polarised, light settings) on 16 vCPUs, summing to 5.1 min.", "Our DFT code, r²SCAN relaxation (11 atoms, 210 k-points, 6 steps): 47 s on 16 vCPUs (Intel Xeon).", "Our DFT code, r²SCAN single point with band energies, 3 runs (11 atoms, 252 k-points): from 23 s (bands at 45 k-points) to 94 s (bands at 358 k-points) on 16 vCPUs (Intel Xeon), summing to 3.4 min.", "Our DFT code, r²SCAN single point with density of states (11 atoms, 96 k-points, 768-point k-mesh for the density of states): 49 s on 16 vCPUs (Intel Xeon).", "Our DFT code, r²SCAN+SOC single point with density of states (11 atoms, 96 k-points, 768-point k-mesh for the density of states): 2.0 min on 16 vCPUs (Intel Xeon).", "Our DFT code, r²SCAN+SOC single point with band energies (11 atoms, 96 k-points, bands at 16 k-points): 29 s on 16 vCPUs (Intel Xeon).", "Together these used 3.5 vCPU-hours."]}}